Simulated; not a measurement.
{"formula": "AuZn8Ga2", "space_group": "C2/m", "property": "electric field gradients and quadrupole couplings", "method": {"name": "r²SCAN", "program": "dft", "known_error": "These runs use's own PAW data, which differ from the ground state's."}, "notes": ["The gradients are for atoms at rest. Vzz is the tensor's principal value of largest size. A coupling is the size of eQVzz/h, for the isotope's tabulated quadrupole moment Q (Stone, IAEA, INDC(NDS)-0833, 2021). A site's number counts its element's sites in the structure's order.", "Spin–orbit coupling is left out, which can move the gradients at and beside Au. In our tests it moved some heavy elements' by next to nothing, and Bi's in Bi₂Se₃ by over half."], "caution": "The crystal's structure or ground state is in some doubt; see the notes after the results.", "values": {"sites": {"Au": {"Vzz_1e21_V_per_m2": 9.9, "asymmetry": 0.34, "Vzz_axis": "towards a neighbouring Zn", "isotope": "197Au", "quadrupole_coupling_size_MHz": 131, "highest_NQR_line_MHz": 66.7}, "Zn1": {"Vzz_1e21_V_per_m2": -3.27, "asymmetry": 0.7, "isotope": "67Zn", "quadrupole_coupling_size_MHz": 9.65, "highest_NQR_line_MHz": 2.68}, "Zn2": {"Vzz_1e21_V_per_m2": -4.0, "asymmetry": 0.65, "isotope": "67Zn", "quadrupole_coupling_size_MHz": 11.8, "highest_NQR_line_MHz": 3.31}, "Zn3": {"Vzz_1e21_V_per_m2": -2.63, "asymmetry": 0.74, "isotope": "67Zn", "quadrupole_coupling_size_MHz": 7.76, "highest_NQR_line_MHz": 2.14}, "Zn4": {"Vzz_1e21_V_per_m2": 6.74, "asymmetry": 0.28, "isotope": "67Zn", "quadrupole_coupling_size_MHz": 19.9, "highest_NQR_line_MHz": 5.87}, "Ga": {"Vzz_1e21_V_per_m2": 1.64, "asymmetry": 0.57, "isotope": "69Ga", "quadrupole_coupling_size_MHz": 6.78, "highest_NQR_line_MHz": 3.57}}}, "structure": {"cell": {"a": 17.158, "b": 4.489, "c": 4.787, "beta": 106.08}, "sites": [["Au", "2a", 0, 0, 0], ["Zn", "4i", 0.0837, 0, 0.6117], ["Zn", "4i", 0.1575, 0, 0.1894], ["Zn", "4i", 0.2495, 0, 0.8438], ["Zn", "4i", 0.4766, 0, 0.7224], ["Ga", "4i", 0.3239, 0, 0.4362]], "relaxed_in": "r²SCAN", "starting_structure": "a calculated one from the Alexandria database"}, "ground_state": {"method": "r²SCAN", "program": "dft", "energy_above_hull_meV_per_atom": 58, "magnetic_order": "none"}, "notes_on_the_results": {"notes": ["By Löwdin's projections in the DFT code, Au's d orbitals hold 9.75 electrons, and dxy + dx²−y² − (dxz + dyz)/2 − dz² is −0.01, with z along the axis of Vzz. These counts move charge from anions to cations, so they compare only between sites with like neighbours, and to about 0.03 electron. A positive imbalance makes Vzz more positive, but uneven p orbitals, which aren't counted, often outweigh it.", "The gradient at Au is less sure than the known error says. Those of linear gold(I) were 11 to 38% too small, and those of square-planar gold(III) up to 1.9 mm/s off, most of all where the measured one is near zero.", "At Zn1, Zn2, Zn3, Zn4 and Ga, a coarser mesh of k-points may change the gradient by up to a quarter, or by 0.04 × 10²¹ V/m² where it is small.", "The remaining notes are on the crystal's structure and ground state.", "The crystal's relaxation moved far from the starting structure.", "Started from a learned potential's guess instead, DFT relaxes the crystal into another form, with space group C2/m and 15.68 Å³ per atom, which is 25 meV per atom lower, and which the energy above the hull doesn't count."]}, "run_times": {"this_property": ["r²SCAN single point with electric field gradients (11 atoms, 1,125 k-points): 1.8 min on 4 vCPUs (Intel Xeon).", "r²SCAN single point with electric field gradients on a coarser k-mesh as a check (11 atoms, 512 k-points): 22 s on 4 vCPUs (Intel Xeon).", "r²SCAN single point (11 atoms, 480 k-points): 16 s on 16 vCPUs (AMD EPYC).", "Together these used 13 vCPU-minutes."]}}